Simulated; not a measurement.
{"formula": "Dy3Os", "space_group": "Pnma", "property": "orbital make-up of the electronic states", "method": {"name": "r²SCAN, with Löwdin's projections of the states", "program": "our DFT code", "known_error": "In our tests on 61 crystals, our DFT code and VASP agreed within 0.05 eV on a centre and 1 point on a share nine times in ten, but another choice of orbitals often changes a share by 10 to 60% of itself, and typically moves a centre by 0.1 eV, or by 0.3 for an early metal's d and 0.7 for a metal's p."}, "notes": ["Our DFT code projects the states on free atoms' orbitals, made orthogonal by Löwdin's method, and our own script averages over energy, so counts and shares are approximate.", "A shell's centre is the mean energy of the middle 80% of its filled states, over all its element's atoms, and its marks are the means around their 10% and 90% points. Its count includes its share of the bonds, so a formally empty shell has one too.", "Energies are from the Fermi level, and states are counted down to −12 eV, or −17 for Dy 5d. A shell may have gaps between its marks, so its centre is a mean and needn't be a level. Weight in a distant band can pull a mark far out, and the centre too.", "Densities of states are of both spins, and are converged to about 5%, except beside narrow peaks and in dips. Those at the Fermi level are averaged over about 0.1 eV, so beside a steep edge they take in its tail.", "The rest of the states lies in shells that aren't named, such as most elements' outer s, or in no orbital, as between the atoms. Most metals' empty p shells aren't projected on, so their neighbours' counts and shares take in part of that weight.", "The d shell of Dy is wide enough to take in part of the neighbours' states, so its weight in the filled states and at the Fermi level can be too high.", "These states are calculated without spin–orbit coupling, which would split Os 5d.", "The remaining notes are on the crystal's structure and ground state.", "Dy is calculated as trivalent, with its 4f electrons held in the core, so their moment and levels are left out. Its PAW file is pslibrary's, regenerated with an added f projector that was set by agreement with VASP.", "The ground state's values with spin–orbit coupling are our DFT code's without it, plus the changes that VASP finds in r²SCAN, since our DFT code can't add it with our PAW files that hold 4f electrons in the core."], "values": {"filled_shells": {"Dy 5d": {"electrons_per_atom": 2.1, "centre_eV": -1.83, "lower_mark_eV": -3.2, "upper_mark_eV": -0.3}, "Os 5d": {"electrons_per_atom": 7.2, "centre_eV": -2.17, "lower_mark_eV": -2.9, "upper_mark_eV": -1.3}}, "states_at_the_fermi_level_per_eV_per_atom": null, "mean_states_per_eV_per_atom_in_ranges_from_the_fermi_level": {"−1.5 to 0 eV": 0.63, "−0.3 to 0 eV": 0.68, "0 to 0.3 eV": 0.78, "0 to 1.5 eV": 1.04}, "shares_at_the_fermi_level_percent": null, "states_at_the_fermi_level_per_eV_per_atom_of_its_element": null}, "structure": {"cell": {"a": 7.348, "b": 9.024, "c": 6.325}, "sites": [["Dy", "4c", 0.0423, 0.25, 0.129], ["Dy", "8d", 0.1739, 0.0637, 0.6696], ["Os", "4c", 0.3845, 0.25, 0.9639]], "relaxed_in": "r²SCAN", "starting_structure": "a calculated one from the Materials Project"}, "ground_state": {"method": "r²SCAN", "program": "our DFT code", "energy_above_hull_meV_per_atom": 0, "magnetic_order_without_4f_moments": null}, "notes_on_the_results": {"notes": ["Within 1.5 eV of the Fermi level the density of states, per eV and atom and averaged over about 0.1 eV, is highest (1.32) at +1.25 eV. Within 1.5 eV of the Fermi level it is lowest (0.45) at −0.90 eV.", "The remaining notes are on the crystal's structure and ground state.", "In r²SCAN the crystal came out without moments, but a metal with much Dy can have a lower state with weak 5d moments, as the element has. Its formation energy, and any height above the hull, would then be slightly too high."]}, "run_times": {"this_property": ["Our DFT code, r²SCAN single point with density of states (16 atoms, 120 k-points, 792-point k-mesh for the density of states): 57 s on 16 vCPUs (AMD EPYC)."]}}